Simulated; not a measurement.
{"formula": "Ti2O3", "space_group": "Cm", "property": "Bader charges", "method": {"name": "r²SCAN+U (U = 1.4 eV on Ti), with Bader's analysis of the density", "program": "our DFT code", "known_error": "In our tests on over 100 crystals, our DFT code's and VASP's mean charges of an element differed by 0.01 e in the median, and by about 0.3 e at most, in perchlorates, where our DFT code's match a calculation with all the electrons."}, "notes": ["Sites are numbered by element in the order of the structure's list, and are given only where an element's atoms differ by 0.05 e or more.", "A Bader charge is not an oxidation state: in a salt it's usually smaller, and in an alloy it also counts how the atoms share the space.", "Our own script averages the atoms' charges, and gives any maximum of the density on a bond between two like atoms of a non-metal or metalloid to those atoms.", "The remaining notes are on the crystal's structure and ground state.", "r²SCAN+U can choose the wrong magnetic order, or give one to a crystal that really has none.", "A U can give moments to a compound with one d electron that really has none, as it does the metal SrVO₃, and VO₂, whose ions really pair."], "values": {"mean_charges_e": {"Ti": 2.03, "O": -1.35}, "charges_of_unlike_sites_e": {"Ti1": 2.05, "Ti2": 1.99, "Ti3": 2.05, "Ti4": 2.02, "O1": -1.35, "O2": -1.35, "O3": -1.32, "O4": -1.4, "O5": -1.39, "O6": -1.31}, "mean_basin_volumes_Å3": {"Ti": 8.4, "O": 12.8}}, "structure": {"cell": {"a": 13.804, "b": 3.092, "c": 5.19, "beta": 94.69}, "sites": [["Ti", "2a", 0, 0, 0], ["Ti", "2a", 0.1583, 0, 0.4226], ["Ti", "2a", 0.3681, 0, 0.4706], ["Ti", "2a", 0.7082, 0, 0.9319], ["O", "2a", 0.1176, 0, 0.7681], ["O", "2a", 0.2599, 0, 0.1667], ["O", "2a", 0.4338, 0, 0.806], ["O", "2a", 0.5992, 0, 0.1915], ["O", "2a", 0.7595, 0, 0.5928], ["O", "2a", 0.9352, 0, 0.3081]], "relaxed_in": "r²SCAN+U (U = 1.4 eV on Ti)", "starting_structure": "a calculated one from the Open Quantum Materials Database"}, "ground_state": {"method": "r²SCAN+U", "program": "our DFT code", "energy_above_hull_meV_per_atom": 34, "magnetic_order": "antiferromagnetic"}, "notes_on_the_results": {"notes": ["The remaining notes are on the crystal's structure and ground state.", "The crystal lies 34 meV per atom above another structure of this formula, one from OQMD in space group Immm.", "Another structure of this formula, one from the Materials Project in space group C2/c, lies 23 meV per atom below the crystal."]}, "run_times": {"this_property": ["Our DFT code, r²SCAN+U single point with Bader charges (20 atoms, 168 k-points, spin-polarised): 65 s on 16 vCPUs (AMD EPYC)."]}}